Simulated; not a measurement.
{"formula": "CsSO2F", "space_group": "Pnma", "property": "infrared spectrum", "method": {"name": "r²SCAN, from the harmonic vibrations at Γ and the Born charges", "program": "dft", "known_error": "In our tests of r²SCAN on 200 measured infrared and Raman lines of 41 crystals, half of the frequencies were within 1.6% and nine in ten within 7%, soft ones worst, but no intensity was compared with a measurement."}, "notes": ["By symmetry, the optical modes are 9Ag + 6B1g + 9B2g + 6B3g, seen in Raman spectra alone; 8B1u + 5B2u + 8B3u, seen in infrared spectra alone; and 6Au, seen in neither.", "Only a few kinds of bond are examined in naming a mode's motion, so it may also stretch others.", "The lines are at their harmonic, transverse frequencies. Stability away from Γ wasn't calculated. Intensities are areas, averaged over directions and for a mole of the formula as it's written. A relative one has the largest as 100, and is null where symmetry forbids the line. Brackets give the direction of the field that is absorbed. Only the main shares of the kinetic energy are given.", "The remaining notes are on the crystal's structure and ground state.", "The gap in r²SCAN is typically 20 to 30% too narrow, by our tests."], "values": {"infrared_active_lines": 21, "strongest_line_cm-1": 1175, "its_intensity_km_per_mol": 672, "total_intensity_km_per_mol": 1480, "highest_polar_longitudinal_frequency_cm-1": 1231, "lines": [{"frequency_cm-1": 31, "symmetry": "B3g", "relative_intensity": null, "raman_active": true, "kinetic_energy": "F 38%, Cs 34%, O 19%"}, {"frequency_cm-1": 35, "symmetry": "Au", "relative_intensity": null, "raman_active": false, "kinetic_energy": "Cs 68%, F 19%"}, {"frequency_cm-1": 45, "symmetry": "Ag", "relative_intensity": null, "raman_active": true, "kinetic_energy": "Cs 76%"}, {"frequency_cm-1": 46, "symmetry": "B1g", "relative_intensity": null, "raman_active": true, "kinetic_energy": "Cs 68%, S 16%"}, {"frequency_cm-1": 47, "symmetry": "B3u (∥ a)", "relative_intensity": 0, "raman_active": false, "kinetic_energy": "Cs 71%"}, {"frequency_cm-1": 49, "symmetry": "Ag", "relative_intensity": null, "raman_active": true, "kinetic_energy": "Cs 73%"}, {"frequency_cm-1": 50, "symmetry": "B2g", "relative_intensity": null, "raman_active": true, "kinetic_energy": "Cs 80%"}, {"frequency_cm-1": 53, "symmetry": "B1u (∥ c)", "relative_intensity": 0, "raman_active": false, "kinetic_energy": "Cs 43%, F 40%, S 16%"}, {"frequency_cm-1": 61, "symmetry": "B2g", "relative_intensity": null, "raman_active": true, "kinetic_energy": "F 69%", "motion": "turns SO₂F groups"}, {"frequency_cm-1": 63, "symmetry": "B3g", "relative_intensity": null, "raman_active": true, "kinetic_energy": "Cs 55%, O 20%"}, {"frequency_cm-1": 64, "symmetry": "B1g", "relative_intensity": null, "raman_active": true, "kinetic_energy": "O 89%", "motion": "turns SO₂F groups"}, {"frequency_cm-1": 65, "symmetry": "B2u (∥ b)", "relative_intensity": 3, "raman_active": false, "kinetic_energy": "F 52%, Cs 21%, O 19%"}, {"frequency_cm-1": 66, "symmetry": "Ag", "relative_intensity": null, "raman_active": true, "kinetic_energy": "F 51%, S 25%, Cs 19%", "motion": "shifts SO₂F groups"}, {"frequency_cm-1": 68, "symmetry": "B2g", "relative_intensity": null, "raman_active": true, "kinetic_energy": "Cs 84%"}, {"frequency_cm-1": 73, "symmetry": "B1g", "relative_intensity": null, "raman_active": true, "kinetic_energy": "F 61%, O 21%"}, {"frequency_cm-1": 74, "symmetry": "B1u (∥ c)", "relative_intensity": 0, "raman_active": false, "kinetic_energy": "Cs 55%, F 32%"}, {"frequency_cm-1": 74, "symmetry": "B3u (∥ a)", "relative_intensity": 2, "raman_active": false, "kinetic_energy": "F 65%, Cs 19%, S 16%"}, {"frequency_cm-1": 75, "symmetry": "Au", "relative_intensity": null, "raman_active": false, "kinetic_energy": "F 43%, Cs 25%, O 16%", "motion": "shifts SO₂F groups"}, {"frequency_cm-1": 80, "symmetry": "Ag", "relative_intensity": null, "raman_active": true, "kinetic_energy": "O 36%, S 35%, Cs 22%", "motion": "shifts SO₂F groups"}, {"frequency_cm-1": 84, "symmetry": "B1u (∥ c)", "relative_intensity": 4, "raman_active": false, "kinetic_energy": "O 37%, Cs 31%, S 29%", "motion": "shifts SO₂F groups"}, {"frequency_cm-1": 85, "symmetry": "B3u (∥ a)", "relative_intensity": 0, "raman_active": false, "kinetic_energy": "O 36%, S 30%, Cs 30%", "motion": "shifts SO₂F groups"}, {"frequency_cm-1": 85, "symmetry": "B3g", "relative_intensity": null, "raman_active": true, "kinetic_energy": "O 87%", "motion": "turns SO₂F groups"}, {"frequency_cm-1": 88, "symmetry": "B2u (∥ b)", "relative_intensity": 0, "raman_active": false, "kinetic_energy": "O 88%", "motion": "turns SO₂F groups"}, {"frequency_cm-1": 90, "symmetry": "B2g", "relative_intensity": null, "raman_active": true, "kinetic_energy": "O 41%, S 35%, Cs 20%", "motion": "shifts SO₂F groups"}, {"frequency_cm-1": 98, "symmetry": "Au", "relative_intensity": null, "raman_active": false, "kinetic_energy": "O 97%", "motion": "turns SO₂F groups"}, {"frequency_cm-1": 100, "symmetry": "B2g", "relative_intensity": null, "raman_active": true, "kinetic_energy": "O 42%, S 33%, F 23%", "motion": "shifts SO₂F groups"}, {"frequency_cm-1": 100, "symmetry": "Ag", "relative_intensity": null, "raman_active": true, "kinetic_energy": "O 42%, F 40%"}, {"frequency_cm-1": 101, "symmetry": "B3u (∥ a)", "relative_intensity": 3, "raman_active": false, "kinetic_energy": "O 40%, F 33%, Cs 18%"}, {"frequency_cm-1": 101, "symmetry": "Au", "relative_intensity": null, "raman_active": false, "kinetic_energy": "O 58%, S 32%", "motion": "turns SO₂F groups"}, {"frequency_cm-1": 102, "symmetry": "B1u (∥ c)", "relative_intensity": 2, "raman_active": false, "kinetic_energy": "O 47%, F 29%"}, {"frequency_cm-1": 109, "symmetry": "B2u (∥ b)", "relative_intensity": 4, "raman_active": false, "kinetic_energy": "O 64%, Cs 18%"}, {"frequency_cm-1": 111, "symmetry": "B3g", "relative_intensity": null, "raman_active": true, "kinetic_energy": "O 58%, S 23%", "motion": "turns SO₂F groups"}, {"frequency_cm-1": 113, "symmetry": "B1g", "relative_intensity": null, "raman_active": true, "kinetic_energy": "O 61%, S 19%, Cs 17%"}, {"frequency_cm-1": 353, "symmetry": "B1g", "relative_intensity": null, "raman_active": true, "kinetic_energy": "O 56%, F 33%", "motion": "bends SO₂F groups"}, {"frequency_cm-1": 353, "symmetry": "B2u (∥ b)", "relative_intensity": 1, "raman_active": false, "kinetic_energy": "O 56%, F 33%", "motion": "bends SO₂F groups"}, {"frequency_cm-1": 354, "symmetry": "B3g", "relative_intensity": null, "raman_active": true, "kinetic_energy": "O 56%, F 33%", "motion": "bends SO₂F groups"}, {"frequency_cm-1": 355, "symmetry": "Au", "relative_intensity": null, "raman_active": false, "kinetic_energy": "O 57%, F 32%", "motion": "bends SO₂F groups"}, {"frequency_cm-1": 375, "symmetry": "B1u (∥ c)", "relative_intensity": 4, "raman_active": false, "kinetic_energy": "F 61%, O 37%", "motion": "bends SO₂F groups"}, {"frequency_cm-1": 377, "symmetry": "Ag", "relative_intensity": null, "raman_active": true, "kinetic_energy": "F 61%, O 37%", "motion": "bends SO₂F groups"}, {"frequency_cm-1": 381, "symmetry": "B2g", "relative_intensity": null, "raman_active": true, "kinetic_energy": "F 60%, O 39%", "motion": "bends SO₂F groups"}, {"frequency_cm-1": 389, "symmetry": "B3u (∥ a)", "relative_intensity": 1, "raman_active": false, "kinetic_energy": "F 57%, O 42%", "motion": "bends SO₂F groups"}, {"frequency_cm-1": 480, "symmetry": "Ag", "relative_intensity": null, "raman_active": true, "kinetic_energy": "S 49%, O 32%, F 19%", "motion": "stretches S–F"}, {"frequency_cm-1": 497, "symmetry": "B3u (∥ a)", "relative_intensity": 21, "raman_active": false, "kinetic_energy": "S 46%, O 30%, F 24%", "motion": "stretches S–F"}, {"frequency_cm-1": 501, "symmetry": "B1u (∥ c)", "relative_intensity": 27, "raman_active": false, "kinetic_energy": "S 44%, O 38%, F 18%"}, {"frequency_cm-1": 515, "symmetry": "B2g", "relative_intensity": null, "raman_active": true, "kinetic_energy": "S 40%, O 40%, F 20%"}, {"frequency_cm-1": 576, "symmetry": "B3u (∥ a)", "relative_intensity": 17, "raman_active": false, "kinetic_energy": "O 52%, S 42%", "motion": "bends SO₂F groups"}, {"frequency_cm-1": 577, "symmetry": "Ag", "relative_intensity": null, "raman_active": true, "kinetic_energy": "O 56%, S 39%", "motion": "bends SO₂F groups"}, {"frequency_cm-1": 586, "symmetry": "B1u (∥ c)", "relative_intensity": 0, "raman_active": false, "kinetic_energy": "O 51%, S 42%", "motion": "bends SO₂F groups"}, {"frequency_cm-1": 590, "symmetry": "B2g", "relative_intensity": null, "raman_active": true, "kinetic_energy": "O 48%, S 43%", "motion": "bends SO₂F groups"}, {"frequency_cm-1": 1096, "symmetry": "Ag", "relative_intensity": null, "raman_active": true, "kinetic_energy": "O 73%, S 27%", "motion": "stretches S–O symmetrically"}, {"frequency_cm-1": 1101, "symmetry": "B1u (∥ c)", "relative_intensity": 28, "raman_active": false, "kinetic_energy": "O 73%, S 27%", "motion": "stretches S–O symmetrically"}, {"frequency_cm-1": 1104, "symmetry": "B2g", "relative_intensity": null, "raman_active": true, "kinetic_energy": "O 73%, S 27%", "motion": "stretches S–O symmetrically"}, {"frequency_cm-1": 1106, "symmetry": "B3u (∥ a)", "relative_intensity": 0, "raman_active": false, "kinetic_energy": "O 73%, S 27%", "motion": "stretches S–O symmetrically"}, {"frequency_cm-1": 1168, "symmetry": "Au", "relative_intensity": null, "raman_active": false, "kinetic_energy": "O 59%, S 41%", "motion": "stretches S–O antisymmetrically"}, {"frequency_cm-1": 1172, "symmetry": "B3g", "relative_intensity": null, "raman_active": true, "kinetic_energy": "O 59%, S 41%", "motion": "stretches S–O antisymmetrically"}, {"frequency_cm-1": 1175, "symmetry": "B2u (∥ b)", "relative_intensity": 100, "raman_active": false, "kinetic_energy": "O 58%, S 42%", "motion": "stretches S–O antisymmetrically"}, {"frequency_cm-1": 1182, "symmetry": "B1g", "relative_intensity": null, "raman_active": true, "kinetic_energy": "O 58%, S 42%", "motion": "stretches S–O antisymmetrically"}]}, "structure": {"cell": {"a": 7.868, "b": 6.734, "c": 7.96}, "sites": [["Cs", "4c", 0.1414, 0.25, 0.1112], ["S", "4c", 0.0648, 0.25, 0.6323], ["O", "8d", 0.0965, 0.0695, 0.7315], ["F", "4c", 0.2496, 0.25, 0.5076]], "relaxed_in": "r²SCAN", "starting_structure": "a calculated one from the Materials Project"}, "ground_state": {"method": "r²SCAN", "program": "dft", "energy_above_hull_meV_per_atom": 53, "magnetic_order": "none"}, "notes_on_the_results": {"notes": ["The Born charges, as means over directions and each element's atoms, are 1.35 for Cs, 2.17 for S, −1.22 for O and −1.09 for F. A line's dipole needn't follow from the mean Born charges, since their principal values run from 1.33 to 2.78 for S, from −2.12 to −0.70 for O and from −2.11 to −0.56 for F."]}, "run_times": {"this_property": ["r²SCAN DFPT Γ-point phonons, permittivity and Born charges with their ground state (20 atoms, 24 k-points, further k-points of its own for the field's response): 91 s on 16 vCPUs (Intel Xeon)."]}}